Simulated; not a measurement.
{"formula": "La8CuAg2", "space_group": "C2/m", "property": "electric field gradients and quadrupole couplings", "method": {"name": "r²SCAN", "program": "dft", "known_error": "In our tests on 74 crystals, 83 quadrupole couplings of various elements lay typically 10% from the measured ones, and within 25% four times in five, though small ones can be far off."}, "notes": ["The gradients are for atoms at rest. Vzz is the tensor's principal value of largest size. A coupling is the size of eQVzz/h, for the isotope's tabulated quadrupole moment Q (Stone, IAEA, INDC(NDS)-0833, 2021). A site's number counts its element's sites in the structure's order."], "caution": "Some of these results are doubtful; see the notes after them.", "structure": {"cell": {"a": 19.062, "b": 5.363, "c": 7.071, "beta": 109.89}, "sites": [["La", "4i", 0.0874, 0, 0.4596], ["La", "4i", 0.1666, 0, 0.0087], ["La", "4i", 0.2978, 0, 0.6744], ["La", "4i", 0.4811, 0, 0.2071], ["Cu", "2a", 0, 0, 0], ["Ag", "4i", 0.3302, 0, 0.2697]], "relaxed_in": "r²SCAN", "starting_structure": "a calculated one from the Alexandria database"}, "values": {"sites": {"La1": {"Vzz_1e21_V_per_m2": -5.11, "asymmetry": 0.8, "isotope": "139La", "quadrupole_coupling_size_MHz": 25.5, "highest_NQR_line_MHz": 5.08}, "La2": {"Vzz_1e21_V_per_m2": -11.5, "asymmetry": 0.23, "isotope": "139La", "quadrupole_coupling_size_MHz": 57.3, "highest_NQR_line_MHz": 12.2}, "La3": {"Vzz_1e21_V_per_m2": 9.98, "asymmetry": 0.52, "isotope": "139La", "quadrupole_coupling_size_MHz": 49.7, "highest_NQR_line_MHz": 10.4}, "La4": {"Vzz_1e21_V_per_m2": -5.05, "asymmetry": 0.89, "isotope": "139La", "quadrupole_coupling_size_MHz": 25.2, "highest_NQR_line_MHz": 4.94}, "Cu": {"Vzz_1e21_V_per_m2": -0.59, "asymmetry": 0.31, "Vzz_axis": "at 86° to its shortest bond (to La)", "isotope": "63Cu", "quadrupole_coupling_size_MHz": 3.13, "highest_NQR_line_MHz": 1.59}, "Ag": {"Vzz_1e21_V_per_m2": 8.87, "asymmetry": 0.39}}}, "ground_state": {"method": "r²SCAN", "program": "dft", "energy_above_hull_meV_per_atom": 12, "magnetic_order": "none"}, "notes_on_the_results": {"notes": ["By Löwdin's projections, Cu's d orbitals hold 9.69 electrons, and dxy + dx²−y² − (dxz + dyz)/2 − dz² is −0.01, with z along the axis of Vzz. These counts move charge from anions to cations, so they compare only between sites with like neighbours, and to about 0.03 electron. A positive imbalance makes Vzz more positive, but uneven p orbitals, which aren't counted, often outweigh it.", "At La1, La2, La3, La4 and Ag, a coarser mesh of k-points may change the gradient by up to a quarter, or by 0.04 × 10²¹ V/m² where it is small.", "Where the asymmetry is near 1, Vzz's sign and axis say little."]}, "run_times": {"this_property": ["r²SCAN single point with electric field gradients, 2 runs (11 atoms): 20 s (288 k-points) and 41 s (576 k-points) on 16 vCPUs (AMD EPYC).", "r²SCAN single point (11 atoms, 288 k-points): 30 s on 16 vCPUs (AMD EPYC).", "Together these used 24 vCPU-minutes."]}}